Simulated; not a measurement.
{"material": "amorphous Sn₀.₆Zn₀.₄O₁.₆ on Si", "family": "amorphous insulators on silicon, germanium and other cubic channels", "design": {"channel": "Si", "host": "Sn", "guest": "Zn", "share": 0.4, "nitrogen": 0}, "what": "one cell of amorphous Sn₀.₆Zn₀.₄O₁.₆", "formula": "Sn27Zn18O72", "method": "Quenched from the melt with the learned potential PET-MAD, which also gave the vibrations, and relaxed with its cell in r²SCAN (our DFT code). The gap with vibrations is from one snapshot, so its difference from the gap at rest is noisy. A gap is at Γ. It passes over one filled level for every 20 anions, and up to as many empty ones that are spread over fewer than ten atoms. The optical permittivity is from r²SCAN in VASP.", "check_against_measurements": {"summary": "This method failed its check, against internal photoemission from one group on 12 channels and photoemission from seven groups on silicon. Between channels, a change in the insulator's conduction edge over the channel's valence edge was 0.68 eV off (root mean square), where 0.5 was allowed and predicting no change gives 0.70. A change of insulator was 0.69 eV off for electrons, against 0.64, and 0.87 for holes, against 0.92. Without silica, both were about twice as far off as predicting no change. Against internal photoemission, the conduction edges of insulators other than silica lay 0.5 eV too low on silicon, on average, and 0.5 eV too high on germanium. Barriers for holes were 0.7 eV too high on average, and Al₂O₃'s and HfO₂'s on silicon 0.9 to 2.3 eV too high. Nine of the alloy channels weren't compared, SiGe among them. The channel's gap, which the barrier for electrons subtracts, is unchecked, as are the density, the permittivity and the bonds.", "properties": {}}, "caveats": ["By our own rule, a cell is partly crystallised if its cations' strongest Bragg peak is over half a perfect crystal's. Glassy ones have 0.15 to 0.4 of it, and some lie between.", "The hybrid's gaps of these glasses can miss those of real films by about 2 eV either way. Silica's is 9.9 eV against a measured 8.9 (Afanas'ev and Stesmans, 2000)."], "quench_ps": 14.4, "partly_crystallised": false, "density_g_cm3": 5.889, "optical_permittivity_zz": 4.075, "gap_ev": {"r2scan": 1.403, "hse06": 2.519, "dielectric_dependent_pbe0": 3.201, "dielectric_dependent_pbe0_with_vibrations": 2.759}, "cations": {"Sn": {"anions_around": 5.556, "median_bond_angstrom": 2.049}, "Zn": {"anions_around": 4.167, "median_bond_angstrom": 2.003}}, "largest_force_left_ev_angstrom": 0.039, "structure_from_learned_potential": {"lattice_angstrom": [[11.605, 0.0, 0.0], [0.0, 11.605, 0.0], [0.0, 0.0, 11.605]], "sites_fractional": [["O", 0.7915, 0.9944, 0.8202], ["Sn", 0.2164, 0.1166, 0.1299], ["O", 0.8202, 0.5101, 0.1113], ["O", 0.3866, 0.7578, 0.1055], ["Sn", 0.5037, 0.8411, 0.7417], ["O", 0.5025, 0.4801, 0.5408], ["Sn", 0.5772, 0.3202, 0.861], ["O", 0.7809, 0.1881, 0.0171], ["O", 0.1438, 0.3839, 0.2183], ["Sn", 0.8342, 0.3428, 0.0443], ["O", 0.2879, 0.4811, 0.6557], ["O", 0.098, 0.963, 0.1177], ["O", 0.202, 0.7499, 0.2358], ["O", 0.1598, 0.9762, 0.7534], ["O", 0.6942, 0.3172, 0.1773], ["O", 0.1668, 0.2212, 0.738], ["O", 0.4426, 0.8805, 0.9005], ["O", 0.6636, 0.6835, 0.4559], ["Sn", 0.9353, 0.8735, 0.1655], ["Sn", 0.1534, 0.1069, 0.867], ["O", 0.1294, 0.2209, 0.0124], ["O", 0.5314, 0.182, 0.9653], ["O", 0.181, 0.7397, 0.6734], ["O", 0.6429, 0.2887, 0.4513], ["O", 0.9443, 0.2692, 0.1739], ["Sn", 0.0164, 0.6837, 0.6918], ["Zn", 0.8165, 0.1563, 0.1889], ["O", 0.6749, 0.2291, 0.7539], ["Sn", 0.6759, 0.6859, 0.2727], ["Sn", 0.9326, 0.5987, 0.9811], ["O", 0.1033, 0.5841, 0.3798], ["Zn", 0.8539, 0.0611, 0.9557], ["O", 0.907, 0.3992, 0.3736], ["Sn", 0.8295, 0.7316, 0.4906], ["Zn", 0.7507, 0.5344, 0.7412], ["O", 0.8408, 0.0025, 0.1148], ["O", 0.1052, 0.3409, 0.4808], ["Sn", 0.208, 0.5058, 0.502], ["O", 0.2317, 0.0792, 0.541], ["Zn", 0.0449, 0.8501, 0.9122], ["O", 0.3448, 0.5097, 0.1767], ["O", 0.4656, 0.6864, 0.6459], ["O", 0.9878, 0.8631, 0.3226], ["Zn", 0.6067, 0.1239, 0.3787], ["O", 0.7009, 0.4066, 0.9509], ["Zn", 0.2946, 0.0456, 0.3781], ["O", 0.8485, 0.6503, 0.3353], ["Sn", 0.3527, 0.6626, 0.2472], ["O", 0.5038, 0.055, 0.7523], ["Sn", 0.9479, 0.407, 0.551], ["Sn", 0.0407, 0.2798, 0.3191], ["O", 0.9616, 0.4064, 0.9483], ["O", 0.0538, 0.6194, 0.8511], ["O", 0.7915, 0.4355, 0.6077], ["O", 0.006, 0.0272, 0.8984], ["Zn", 0.6824, 0.9704, 0.1957], ["Sn", 0.4702, 0.3172, 0.4724], ["O", 0.5728, 0.0869, 0.2062], ["O", 0.6063, 0.7351, 0.8382], ["O", 0.4117, 0.3751, 0.8331], ["O", 0.7425, 0.1122, 0.5696], ["O", 0.9484, 0.2558, 0.6297], ["Sn", 0.4431, 0.5312, 0.7291], ["Zn", 0.5023, 0.7335, 0.9751], ["O", 0.9413, 0.8156, 0.7818], ["O", 0.2782, 0.0488, 0.9744], ["O", 0.9925, 0.1456, 0.4155], ["Zn", 0.4137, 0.087, 0.6052], ["O", 0.3091, 0.991, 0.2093], ["O", 0.7854, 0.8903, 0.4666], ["Sn", 0.8625, 0.0373, 0.4676], ["Sn", 0.4972, 0.6412, 0.4824], ["Sn", 0.6423, 0.4931, 0.1013], ["O", 0.5992, 0.4689, 0.7609], ["O", 0.3915, 0.912, 0.624], ["O", 0.0377, 0.5519, 0.1141], ["O", 0.6048, 0.6588, 0.1024], ["O", 0.0568, 0.5279, 0.6073], ["O", 0.193, 0.1822, 0.292], ["Sn", 0.531, 0.2356, 0.1328], ["Zn", 0.9426, 0.9762, 0.741], ["Sn", 0.109, 0.7604, 0.3863], ["Zn", 0.727, 0.2827, 0.6035], ["O", 0.4782, 0.3128, 0.29], ["O", 0.0008, 0.756, 0.5255], ["O", 0.3119, 0.3863, 0.4198], ["Zn", 0.3752, 0.47, 0.9852], ["O", 0.3251, 0.6261, 0.4271], ["O", 0.4192, 0.2563, 0.6231], ["O", 0.6525, 0.8874, 0.669], ["O", 0.8076, 0.6189, 0.8719], ["O", 0.2194, 0.8752, 0.4461], ["O", 0.7505, 0.8276, 0.2141], ["O", 0.3464, 0.2408, 0.1226], ["Sn", 0.1035, 0.3974, 0.0471], ["Sn", 0.2219, 0.8977, 0.6172], ["Sn", 0.6719, 0.0542, 0.7168], ["Zn", 0.2186, 0.6385, 0.8908], ["O", 0.2173, 0.471, 0.9524], ["O", 0.8366, 0.6636, 0.6489], ["O", 0.7655, 0.0885, 0.3311], ["O", 0.9407, 0.7703, 0.0326], ["O", 0.6407, 0.516, 0.2787], ["O", 0.5067, 0.3972, 0.0533], ["O", 0.188, 0.7891, 0.9608], ["Sn", 0.3142, 0.3557, 0.2502], ["Sn", 0.0865, 0.1658, 0.5793], ["O", 0.3901, 0.6116, 0.8779], ["O", 0.4513, 0.1218, 0.4382], ["Sn", 0.247, 0.8624, 0.1014], ["Zn", 0.2988, 0.3198, 0.7195], ["Zn", 0.4454, 0.0447, 0.914], ["Zn", 0.7651, 0.7743, 0.7966], ["Zn", 0.9615, 0.5463, 0.2674], ["Zn", 0.7256, 0.3849, 0.3391], ["O", 0.4995, 0.717, 0.3226], ["O", 0.988, 0.0174, 0.5915]]}, "structure_after_r2scan": {"lattice_angstrom": [[11.656, -0.113, 0.061], [-0.113, 11.796, 0.079], [0.061, 0.079, 11.35]], "sites_fractional": [["O", 0.765, 0.9766, 0.8235], ["Sn", 0.2385, 0.1262, 0.1374], ["O", 0.8118, 0.5059, 0.1038], ["O", 0.4019, 0.7863, 0.1028], ["Sn", 0.4993, 0.8312, 0.7356], ["O", 0.4972, 0.4807, 0.5345], ["Sn", 0.5728, 0.2992, 0.8417], ["O", 0.7701, 0.1815, 0.0471], ["O", 0.1732, 0.3694, 0.2097], ["Sn", 0.8216, 0.3384, 0.051], ["O", 0.2859, 0.4856, 0.6575], ["O", 0.0837, 0.9302, 0.0606], ["O", 0.2083, 0.7617, 0.2277], ["O", 0.1349, 0.9545, 0.7859], ["O", 0.689, 0.3302, 0.185], ["O", 0.1616, 0.2105, 0.7527], ["O", 0.466, 0.8941, 0.896], ["O", 0.6715, 0.6806, 0.4521], ["Sn", 0.9346, 0.8603, 0.1496], ["Sn", 0.1327, 0.0955, 0.8844], ["O", 0.1383, 0.2105, 0.0219], ["O", 0.5314, 0.1827, 0.9742], ["O", 0.176, 0.7425, 0.6759], ["O", 0.629, 0.2827, 0.4724], ["O", 0.9609, 0.2774, 0.171], ["Sn", 0.0145, 0.6808, 0.6877], ["Zn", 0.8624, 0.1432, 0.1935], ["O", 0.705, 0.2242, 0.7644], ["Sn", 0.6826, 0.689, 0.2641], ["Sn", 0.9306, 0.5796, 0.9784], ["O", 0.1154, 0.5953, 0.3764], ["Zn", 0.8249, 0.0663, 0.9504], ["O", 0.9466, 0.4065, 0.3684], ["Sn", 0.8368, 0.7305, 0.4816], ["Zn", 0.753, 0.5234, 0.7238], ["O", 0.8538, 0.9991, 0.1101], ["O", 0.1201, 0.335, 0.4964], ["Sn", 0.2159, 0.5102, 0.4969], ["O", 0.2165, 0.0738, 0.5611], ["Zn", 0.0589, 0.8216, 0.909], ["O", 0.3417, 0.5442, 0.1622], ["O", 0.4701, 0.6849, 0.6391], ["O", 0.9983, 0.8676, 0.3072], ["Zn", 0.6097, 0.1241, 0.3982], ["O", 0.6788, 0.3886, 0.9566], ["Zn", 0.2798, 0.0403, 0.3903], ["O", 0.8559, 0.6543, 0.3219], ["Sn", 0.3605, 0.688, 0.2427], ["O", 0.5038, 0.1195, 0.7573], ["Sn", 0.9584, 0.4095, 0.5469], ["Sn", 0.0625, 0.2819, 0.3244], ["O", 0.9533, 0.3932, 0.9483], ["O", 0.052, 0.6117, 0.8481], ["O", 0.7959, 0.4349, 0.5845], ["O", 0.9676, 0.0888, 0.8686], ["Zn", 0.6972, 0.9825, 0.2082], ["Sn", 0.4526, 0.3096, 0.4767], ["O", 0.5754, 0.0868, 0.2256], ["O", 0.6131, 0.7387, 0.8298], ["O", 0.4148, 0.369, 0.8329], ["O", 0.7403, 0.1103, 0.5635], ["O", 0.9417, 0.2653, 0.638], ["Sn", 0.4488, 0.5214, 0.7182], ["Zn", 0.5227, 0.7555, 0.9814], ["O", 0.9373, 0.8087, 0.7864], ["O", 0.2787, 0.0426, 0.9766], ["O", 0.9874, 0.1587, 0.427], ["Zn", 0.3967, 0.0951, 0.6186], ["O", 0.2927, 0.9842, 0.2091], ["O", 0.7932, 0.8875, 0.4743], ["Sn", 0.8668, 0.036, 0.4702], ["Sn", 0.5047, 0.6402, 0.4734], ["Sn", 0.6353, 0.4944, 0.0949], ["O", 0.6024, 0.4532, 0.746], ["O", 0.3715, 0.9268, 0.6623], ["O", 0.038, 0.5344, 0.1121], ["O", 0.6163, 0.6615, 0.0911], ["O", 0.0624, 0.5317, 0.6032], ["O", 0.1793, 0.1574, 0.2994], ["Sn", 0.5461, 0.2314, 0.1411], ["Zn", 0.9286, 0.9702, 0.755], ["Sn", 0.1161, 0.7697, 0.3803], ["Zn", 0.7511, 0.2764, 0.605], ["O", 0.4928, 0.3245, 0.2997], ["O", 0.0049, 0.7596, 0.5196], ["O", 0.3143, 0.3993, 0.4027], ["Zn", 0.3765, 0.4693, 0.9738], ["O", 0.3349, 0.6343, 0.4224], ["O", 0.3795, 0.264, 0.6235], ["O", 0.6056, 0.9212, 0.6366], ["O", 0.8051, 0.5949, 0.8657], ["O", 0.2223, 0.8803, 0.4544], ["O", 0.7526, 0.8329, 0.2097], ["O", 0.3649, 0.2378, 0.1424], ["Sn", 0.0967, 0.3816, 0.0489], ["Sn", 0.2066, 0.9044, 0.6326], ["Sn", 0.6619, 0.0587, 0.7155], ["Zn", 0.2203, 0.6182, 0.8815], ["O", 0.2152, 0.4485, 0.9439], ["O", 0.8416, 0.6568, 0.6415], ["O", 0.7764, 0.087, 0.3294], ["O", 0.9296, 0.7456, 0.0271], ["O", 0.6277, 0.5268, 0.2765], ["O", 0.4869, 0.4048, 0.0834], ["O", 0.2056, 0.7653, 0.9527], ["Sn", 0.3483, 0.3895, 0.228], ["Sn", 0.0778, 0.1711, 0.5947], ["O", 0.3919, 0.602, 0.8643], ["O", 0.4403, 0.1251, 0.447], ["Sn", 0.2504, 0.8687, 0.0797], ["Zn", 0.2762, 0.3294, 0.7394], ["Zn", 0.4432, 0.0523, 0.9083], ["Zn", 0.7754, 0.7545, 0.8171], ["Zn", 0.9752, 0.5468, 0.2715], ["Zn", 0.6677, 0.3875, 0.3492], ["O", 0.511, 0.7297, 0.3174], ["O", 0.9825, 0.0199, 0.6026]]}, "run_times": ["r²SCAN and HSE06 on the channel's crystal in our DFT code (8 atoms): 26 s on 16 vCPUs (Intel Xeon).", "melt, quench and vibrations of the glass with PET-MAD, 6 runs (117 atoms): 1,052 to 2,542 s each on 4 vCPUs (AMD EPYC, Intel Xeon).", "r²SCAN relaxation of the glass in our DFT code, 6 runs (117 atoms): 129 to 874 s each on 16 vCPUs (AMD EPYC, Intel Xeon).", "levels of the glass in our DFT code, once with HSE06 and twice with dielectric-dependent PBE0, 6 runs (117 atoms): 450 to 841 s each on 16 vCPUs (AMD EPYC, Intel Xeon).", "melt and quench of the insulator on the channel with PET-MAD, 10 runs (234 atoms): 573 to 1,590 s each on 16 vCPUs (AMD EPYC, Intel Xeon).", "r²SCAN relaxation of the stack in our DFT code, 10 runs (234 atoms): 119 to 229 s each on 16 vCPUs (AMD EPYC, Intel Xeon)."]}